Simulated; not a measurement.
{"fragment": "Cu(C2H4)", "formula": "CuC2H4", "face": "Cu(111)", "about": "Part of a network of reactions for the thermal atomic layer deposition of Cu on itself. The slab was cut from the crystal at rev-vdW-DF2's lattice (a = 3.608 Å), and is 6.2 Å thick, with its lowest 50% of atoms held. In rev-vdW-DF2's tests of this slab with Cl, CO and an adatom, a finer k-mesh than the energies' moved an energy of adsorption by up to 0.02 eV (1.4%), a wider cell (where the site was the same) by 0.03 eV (2.2%), and more held layers by 0.04 eV (3.0%), where the percentages are of those energies' mean size.", "method": "Plane-wave PAW DFT. rev-vdW-DF2 made the structures and vibrations, from starts that learned potentials proposed, and r²SCAN+rVV10, optB88-vdW and RPBE are single points on those structures. optB88-vdW is close kin to rev-vdW-DF2, so their agreement shows little, and RPBE has no dispersion, so it binds large fragments too weakly. A star marks what is adsorbed. Each fragment is alone in its cell on a clean face, where a film that grows is crowded and rough. Energies are electronic, with no zero-point energy unless they say so. The slab is Cu64, with its lowest 32 atoms held, in a cell of 0.90 nm² by 22.5 Å, with a dipole correction. Its k-mesh is 2×2 shifted for structures and 4×4 shifted for energies, which are extrapolated from a Gaussian smearing of 0.2 eV. Each energy had a search for lower electronic states. rev-vdW-DF2's also tested for a magnet, and the other methods have spin only where it found one. Free molecules and solids were relaxed in rev-vdW-DF2 too, in cells and meshes of their own, and each method has one cutoff for them and the slab. Atoms count as bonded within 1.22 times the sum of their covalent radii plus 0.1 Å, and hollows of different stacking aren't told apart. Wavenumbers are with the slab held still, so by the reduced mass the stretch of a bond to one of its atoms is too low, by up to about half where that atom is much the lighter.", "search": "The learned potential PET-MAD relaxed 112 starts, which were made by docking it at random sites. It then tried 64 changes to the lowest. Another learned potential relaxed 144 more starts. DFT relaxed 2 of the proposed structures.", "known_errors": ["Against 9 binding energies of H, O and small molecules on Ru, Rh and Ir, derived from measurements, the mean absolute error was 0.33 eV (29% of the mean size) in rev-vdW-DF2, 0.49 (43%) in r²SCAN+rVV10, 0.33 (29%) in optB88-vdW and 0.29 (25%) in RPBE. In rev-vdW-DF2, all of them were too strong. RPBE's error is mostly that of NH₃ and two alkanes, which it binds too weakly or not at all. In rev-vdW-DF2, 7 differences between them of over 0.2 eV (0.61 on average) were 25% off, and 100% had the right sign. So rev-vdW-DF2 missed our pass mark (0.2 eV and 25%, with differences under 50% off and 85% right in sign). Trends between faces are barely tested. No measured case had a halogen, a precursor or a large ligand, or was on Mo or a compound.", "In all 26 whole reactions that were checked against tabulated enthalpies (of metal halides, carbonyls and RuO₄), all four methods put the way from the gaseous precursor to the film too far uphill, by a mean 1.6 to 1.9 eV a molecule (47% to 57% of the mean size). Their spread doesn't show this error, and how it's shared among the steps is unknown.", "A random 75 early fragments were searched again, about three times as hard and from another seed. In rev-vdW-DF2 that found a state over 0.1 eV lower (3% of a mean formation energy) in 6 of them, by at most 0.8 eV. The larger ones among them had had about 50 to 65 starts on PET-MAD, where later ones have 112."], "first_starts_that_became_something_else_on_PET-MAD": {"Cu* + C2H4*": 2}, "formation_energy_eV": {"reaction": "Cu(solid) + 2 CH4(g) → Cu(C2H4)* + 2 H2(g)", "rev-vdW-DF2": 2.16, "r²SCAN+rVV10": 2.34, "optB88-vdW": 2.09, "RPBE": 2.48, "range": "0.39 eV, 17% of their mean size (0.25 eV without RPBE)", "signs": "agree"}, "in_rev-vdW-DF2": {"bonded": "Cu to 3 Cu", "bonds_to_the_slab_Å": {"Cu1–Cu(s)": [2.41, 2.42, 2.45]}, "own_bonds_Å": {"Cu1–C2": 2.08, "C2–H3": 1.09, "C2–H4": 1.09, "Cu1–C5": 2.08, "C2–C5": 1.38, "C5–H6": 1.09, "C5–H7": 1.09}, "bader_charge_e": 0.24, "bader_charges_e": {"Cu1": 0.23, "C2": -0.11, "H3": 0.06, "H4": 0.06, "C5": -0.1, "H6": 0.06, "H7": 0.06}, "work_function_eV": {"clean": 5.02, "with_it": 4.05}, "d_band_centre_of_the_bonded_atoms_when_clean_eV": -2.44, "largest_move_of_a_slab_atom_Å": 0.03, "wavenumbers_cm-1": "17 32 44 70 80 141 311 327 451 795 908 923 970 1190 1272 1420 1531 3034 3039 3110 3133", "structure_Å": "Cu1 0.00 0.00 1.91; C2 -0.58 -0.31 3.88; H3 -1.53 0.22 3.97; H4 -0.62 -1.40 3.98; C5 0.61 0.36 3.86; H6 0.65 1.45 3.93; H7 1.57 -0.16 3.95; Cu(s) 1.32 0.78 0.00; Cu(s) 0.04 -1.46 -0.02; Cu(s) -1.25 0.78 -0.01"}, "run_times": ["a search for a fragment's poses with the learned potential PET-MAD (71 atoms): 436 s on 16 vCPUs (AMD EPYC).", "relaxations with a learned potential, and not DFT (71 atoms): 12 s on one shared H100.", "rev-vdW-DF2 relaxation of a slab, 3 runs (64 to 71 atoms): 33 to 453 s each on 16 vCPUs (AMD EPYC, Intel Xeon).", "rev-vdW-DF2 single point on a slab, with a search for lower electronic states, 3 runs (64 to 71 atoms): 61 to 1,012 s each on 16 vCPUs (AMD EPYC, Intel Xeon).", "r²SCAN+rVV10 single point on a slab, with a search for lower electronic states, 2 runs (64 to 71 atoms): 156 to 377 s each on 16 vCPUs (AMD EPYC).", "optB88-vdW single point on a slab, with a search for lower electronic states, 2 runs (64 to 71 atoms): 51 to 155 s each on 16 vCPUs (AMD EPYC, Intel Xeon).", "RPBE single point on a slab, with a search for lower electronic states, 2 runs (64 to 71 atoms): 42 to 48 s each on 16 vCPUs (AMD EPYC).", "rev-vdW-DF2 force constants of an adsorbate by finite differences in the DFT code, 2 runs (71 atoms): 395 to 499 s each on 16 vCPUs (Intel Xeon)."]}